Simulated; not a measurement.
{"formula": "MgTiO3", "space_group": "R-3", "property": "relaxed structure and ground state", "method": {"name": "PBE0", "program": "dft", "in_general": "The crystal is relaxed with density functional theory in a plane-wave PAW code, using PBE0, a hybrid functional with a quarter of exact exchange, with spin. DFT starts from a learned potential's guess (PET-MAD or PET-OMat) where that lies near the starting structure, and from the starting structure too where the guess goes far. A few collinear magnetic orders are tried wherever a moment survives, and the relaxation keeps the starting symmetry unless such an order lowers it. All this is at 0 K, for perfectly ordered crystals, without zero-point energy, spin–orbit coupling, a Hubbard U or long-range dispersion forces. Here r²SCAN relaxes each crystal first and searches its magnetic orders. PBE0 then relaxes it again on a coarser k-mesh, and its energy is corrected to the usual mesh by the change that r²SCAN shows between the two. In HSE06, where we tested it, that leaves an error of about 2 meV per atom in an insulator, and up to 20 in a metal. Where both functionals give a crystal no moments and a gap of over 0.15 eV, and r²SCAN shows that the coarser mesh displaces its structure, that is corrected in the same way."}, "values": {"volume_Å3_per_atom": 10.18, "density_g_per_cm3": 3.92, "band_gap_eV": 6.15, "least_direct_gap_eV": 6.17, "magnetic_order": "none"}, "structure": {"cell": {"a": 5.043, "c": 13.87}, "sites": [["Mg", "6c", 0, 0, 0.1448], ["Ti", "6c", 0, 0, 0.3555], ["O", "18f", 0.0172, 0.3726, 0.9205]], "relaxed_in": "PBE0", "starting_structure": "a measured one from the Crystallography Open Database", "before_relaxation": {"space_group": "R-3", "cell": {"a": 5.054, "c": 13.898}, "sites": [["Mg", "6c", 0, 0, 0.1444], ["Ti", "6c", 0, 0, 0.355], ["O", "18f", 0.0174, 0.3726, 0.9203]]}}, "measured": ["Measured at an unlisted temperature: a = 5.054 Å and c = 13.898 Å (Yamanaka, American Mineralogist, 2005; COD 9003758). The relaxed volume is 0.6% smaller. In the measured cell, the relaxed fractional coordinates put every atom within 0.01 Å of its measured place."], "notes_on_the_results": {"notes": ["Relaxed MgTiO₃: space group R-3, 10 atoms in the primitive cell, 10.18 Å³ per atom, 3.92 g/cm³", "Neighbours: Mg has 6 O (3 at 2.05 and 3 at 2.16 Å) [MgO₆ octahedron, angles 76 to 102°]. Ti has 6 O (3 at 1.86 and 3 at 2.09 Å) [TiO₆ octahedron, uneven bonds, angles 79 to 103°]. O has 2 Ti at 1.86 and 2.09 Å and 2 Mg at 2.05 and 2.16 Å. The shortest Mg–Ti distance is 2.92 Å, Mg–Mg 2.97 Å and Ti–Ti 2.98 Å.", "Formation energy: −3.113 eV per atom, from hcp Mg (space group P6_3/mmc), ω-Ti (space group P6/mmm; PBE0 puts this form 12 meV per atom lower than hcp Ti) and O₂ molecules.", "Magnetism: no moments.", "r²SCAN had relaxed the crystal to 10.23 Å³ per atom.", "Band gap (PBE0): 6.15 eV, indirect, from Γ to a point near k = (0.17, 0.33, 0.46). The least direct gap is 6.17 eV, at a point near k = (0.02, 0.43, 0.33). On this structure r²SCAN's gap is 4.12 eV, from a point near k = (0.43, −0.41, 0.35) to a point near k = (0.17, 0.33, 0.46), and its least direct gap is 4.14 eV. Here k is in the reciprocal axes of the conventional cell."]}, "run_times": {"this_calculation": ["r²SCAN single point, 4 runs (10 atoms): from 2 s (3×3×3 k-mesh) to 23 s (98 k-points, spin-polarised) on 4 vCPUs (Intel Xeon), summing to 39 s.", "r²SCAN relaxation (10 atoms, 98 k-points, 6 steps): 11 s on 4 vCPUs (Intel Xeon).", "PBE0 relaxation (10 atoms, 3×3×3 k-mesh, 6 steps): 65 s on 16 vCPUs (Intel Xeon).", "r²SCAN single point with band energies, 3 runs (10 atoms, 98 k-points): from 5 s (bands at 66 k-points) to 7 s (bands at 92 k-points) on 4 vCPUs (Intel Xeon), summing to 17 s.", "PBE0 single point with band energies (10 atoms, 4×4×4 k-mesh, bands at 4 k-points): 16 s on 16 vCPUs (Intel Xeon).", "Together these used 26 vCPU-minutes."]}}